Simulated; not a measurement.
{"formula": "C3H10Br3HgN", "space_group": "P2_1/c", "property": "effective masses", "method": {"name": "r²SCAN+rVV10 without spin–orbit coupling or phonons, as the bare bands' conductivity masses, averaged over each edge's carriers at 300 K", "program": "The DFT code and BoltzTraP2 26.3.1"}, "notes": ["A carrier's mass is the harmonic mean over directions.", "The distance to the next band is the least at one k-point, among the states within 0.1 eV of the edge.", "Spin–orbit coupling on its heavy atoms can change the masses markedly.", "Values are capped at 50 mₑ. A heavier mass is only rough, and the interpolation's noise can make it far too light.", "Coordinates of k are in the reciprocal axes of the conventional cell.", "The remaining notes are on the crystal's structure and ground state.", "In a crystal of molecules, the gap in r²SCAN+rVV10 was typically 35 to 45% narrower than by G₀W₀ in our tests."], "caution": "Some of these results are doubtful; see the notes after them.", "structure": {"cell": {"a": 8.563, "b": 14.456, "c": 7.96, "beta": 88.33}, "sites": [["N", "4e", 0.2325, 0.0462, 0.2325], ["H", "4e", 0.0702, 0.1125, 0.396], ["H", "4e", 0.1457, 0.1661, 0.1175], ["H", "4e", 0.1482, 0.0072, 0.1757], ["H", "4e", 0.1468, 0.0057, 0.472], ["H", "4e", 0.2654, 0.1072, 0.4684], ["H", "4e", 0.3056, 0.1122, 0.0075], ["H", "4e", 0.3382, 0.1759, 0.1956], ["H", "4e", 0.3554, 0.5704, 0.8181], ["H", "4e", 0.4075, 0.5331, 0.6105], ["H", "4e", 0.47, 0.0322, 0.2875], ["Hg", "4e", 0.2283, 0.7105, 0.382], ["C", "4e", 0.1738, 0.0696, 0.4052], ["C", "4e", 0.2574, 0.1315, 0.1303], ["C", "4e", 0.3773, 0.5106, 0.7378], ["Br", "4e", 0.0376, 0.676, 0.7382], ["Br", "4e", 0.175, 0.5383, 0.3304], ["Br", "4e", 0.4449, 0.7205, 0.0638]], "relaxed_in": "r²SCAN+rVV10", "starting_structure": "a calculated one from the Materials Project"}, "values": {"electron_mass_mₑ": 0.76, "electron_masses_by_direction_mₑ": {"along b": 0.44, "at 16° from [101]": 0.85, "at 12° from [10−1]": 1.9}, "electron_density_of_states_mass_mₑ": 0.82, "effective_density_of_conduction_states_at_300_K_per_cm3": 1.9e+19, "conduction_bottom_at": "Γ", "distance_to_the_next_conduction_band_eV": 0.2, "hole_mass_mₑ": 3.3, "hole_masses_by_direction_mₑ": {"along b": 1.4, "at 2° from c": 5.2, "at 2° from the normal to the bc plane": "over 50"}, "hole_density_of_states_mass_mₑ": 4.4, "effective_density_of_valence_states_at_300_K_per_cm3": 2.3e+20, "valence_top_at": "zone-boundary point k = (0.5, 0, 0)", "distance_to_the_next_valence_band_eV": 0.03}, "ground_state": {"method": "r²SCAN+rVV10", "program": "dft", "energy_above_hull_meV_per_atom": 70, "magnetic_order": "none"}, "notes_on_the_results": {"notes": ["Holes, whose edge lies at the zone-boundary point k = (0.5, 0, 0): 1.44 mₑ along b, 5.21 at 2° from c and 90 at 2° from the normal to the bc plane, with a harmonic mean of 3.34. Their density-of-states mass, with all bands and valleys, is 4.36 mₑ. At the edge's own wavevector, the next band lies 0.11 eV lower. Among the states within 0.1 eV of the edge, that vertical distance falls to about 0.03 eV."], "on_the_method": {"known_error": "We have no test on crystals of molecules or on bands as narrow as its holes', whose masses depend strongly on the functional, and whose real carriers often hop as small polarons."}}, "run_times": {"this_property": ["r²SCAN+rVV10 single point with band energies, 7 runs (72 atoms, 12 k-points): from 20 s (bands at 24 k-points) to 1.9 min (bands at 320 k-points) on 16 vCPUs, summing to 7.7 min.", "BoltzTraP2, band interpolation and Boltzmann transport (72 atoms, 15 bands, 425 irreducible k-points): 10 s on 4 vCPUs (AMD EPYC).", "Together these used 2.1 vCPU-hours."]}}